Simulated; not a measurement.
{"formula": "Ni3Se4", "space_group": "P-1", "property": "relaxed structure and formation energy", "method": {"name": "r²SCAN", "program": "dft", "known_error": "On magnetic metals in our tests, it missed measured formation enthalpies by 0.08 eV per atom and volumes by 2% on average. Its competing phases and elements may have used any of our builds. Put on one zero, their energies agreed within 0.13 meV per atom in nine of ten, but about one magnetic run in fifty ended in another state."}, "notes": ["A learned potential took the relaxation's first steps, and DFT finished it. No distortion of lower symmetry was looked for, except any that an order of spins or orbitals brings, so the crystal may be unstable against one.", "The hull is built from a list of measured and predicted phases of these elements, in the same method. Most of those were relaxed by a learned potential and then loosely by DFT, which in a few left the potential's cell as it was.", "In our tests the cohesive energies of 22 transition metals missed by 0.4 eV per atom on average, and a compound carries its elements' errors in proportion.", "The states at the Fermi level are averaged over about 0.1 eV.", "A label such as Ni1 counts that element's sites, in the structure's order.", "The formation energy is relative to ferromagnetic fcc Ni and trigonal Se.", "Without a U, r²SCAN can turn an insulating sulfide or selenide with moments into a metal, as r²SCAN did GaV₄S₈ in our tests, though most such metals had no gap in HSE06 either.", "r²SCAN can give a metal moments that are too large, or that the real one lacks, and can choose the wrong order."], "values": {"formation_energy_eV_per_atom": -0.32, "energy_above_hull_meV_per_atom": 47, "cohesive_energy_eV_per_atom": 3.76, "band_gap_eV": 0.0, "states_at_fermi_level_per_eV_per_atom": 0.37, "unenhanced_sommerfeld_coefficient_mJ_per_K2_per_mol_of_atoms": 0.86, "density_g_per_cm3": 6.67, "volume_Å3_per_atom": 17.49, "magnetic_order": "antiferromagnetic", "kind_of_order_is_decided_in_this_method": true, "net_moment_μB_per_formula_unit": 0.0, "dimensions_of_bonding": 3, "is_polar": false, "nearest_neighbours_Å": {"Ni–Se": 2.35}, "neighbours": {"Ni1": "6 Se (2 at 2.45, 2 at 2.48 and 2 at 2.53 Å) [NiSe₆ octahedron, angles 81 to 99°]", "Ni2": "6 Se (5 at 2.35 to 2.41 and 1 at 3.21 Å) and 2 Ni at 2.96 and 3.18 Å [NiSe₅ square pyramid]", "Se1": "4 Ni at 2.35 to 2.53 Å", "Se2": "5 Ni (4 at 2.38 to 2.48 and 1 at 3.21 Å)"}, "lowest_mixture_of_other_formulas": [{"formula": "Ni5Se8", "space_group": "F-43m", "share_of_atoms": 0.619, "formation_energy_eV_per_atom": -0.335, "structure_is_from": "Alexandria"}, {"formula": "NiSe", "space_group": "P6_3/mmc", "share_of_atoms": 0.381, "formation_energy_eV_per_atom": -0.348, "structure_is_from": "the Materials Project"}], "energy_above_that_mixture_meV_per_atom": 19}, "measured": ["Measured on Ni3Se4 (C2/m): band gap 0 eV (metallic, no gap).", "Measured on Ni3Se4 (trüstedite, Fd-3m): density 6.62 g/cm³ (calculated from X-ray cell).", "Measured on Ni3Se4 (trüstedtite, Fd-3m): density 6.65 g/cm³.", "Measured on Ni3Se4 (C2/m): volume 16.79 Å³/atom (diffraction)."], "structure": {"cell": {"a": 3.741, "b": 6.147, "c": 6.116, "alpha": 63.39, "beta": 77.04, "gamma": 86.34}, "sites": [["Ni", "1a", 0, 0, 0], ["Ni", "2i", 0.3285, 0.2934, 0.4607], ["Se", "2i", 0.1136, 0.4561, 0.7466], ["Se", "2i", 0.4098, 0.0433, 0.2473]], "relaxed_in": "r²SCAN", "before_relaxation": {"source": "a calculated one from the Alexandria database", "space_group": "P-1", "cell": {"a": 3.853, "b": 5.935, "c": 5.946, "alpha": 65.66, "beta": 78.74, "gamma": 86.24}, "sites": [["Ni", "1a", 0, 0, 0], ["Ni", "2i", 0.3783, 0.3216, 0.4436], ["Se", "2i", 0.0784, 0.4488, 0.7608], ["Se", "2i", 0.4284, 0.0431, 0.245]]}}, "notes_on_the_results": {"notes": ["Through its 6 Se, Ni1 shares faces with 2 Ni, edges with 2 Ni, and corners with 12 Ni (Ni–Se–Ni 121 to 134°). Through its 6 Se, Ni2 shares a face with 1 Ni, edges with 6 Ni, and corners with 6 Ni (Ni–Se–Ni 121 to 134°).", "The crystal lies 47 meV per atom above another structure of this formula, one from the Materials Project in space group Fd-3m. That structure has a formation energy of −0.368 eV per atom and 17.5 Å³ per atom, and is listed with 14 atoms in its primitive cell. On its own mesh of k-points, that structure's gap is zero in r²SCAN (a full calculation may find another magnetic order, and a gap that differs by about 1 eV)."]}, "run_times": {"relaxation_and_ground_state": ["The learned potential PET-OMat, first guess at the structure, which DFT may not use (7 atoms): 10 s on 4 vCPUs (AMD EPYC).", "r²SCAN single point, 2 runs (7 atoms): 14 s (270 k-points, light settings) and 22 s (96 k-points, spin-polarised) on 4 vCPUs (AMD EPYC).", "r²SCAN single point, 31 runs (spin-polarised): from 7 s (7 atoms, 300 k-points, light settings) to 70 s (14 atoms, 432 k-points) on 16 vCPUs, summing to 9.5 min.", "r²SCAN relaxation, 2 runs (spin-polarised): 89 s (14 atoms, 432 k-points, 12 steps) and 98 s (7 atoms, 360 k-points, 7 steps) on 16 vCPUs.", "r²SCAN single point, 4 runs (7 atoms, spin-polarised, light settings): from 99 s (288 k-points) to 3.4 min (324 k-points) on 16 vCPUs (AMD EPYC), summing to 9.5 min.", "r²SCAN single point with band energies (14 atoms, 432 k-points, bands at 484 k-points, spin-polarised): 2.4 min on 16 vCPUs (Intel Xeon).", "Together these used 6.6 vCPU-hours."]}}